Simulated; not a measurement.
{"material": "amorphous C₅₄H₂₅Si₂₁ at 2.129 g/cm³", "family": "covalent amorphous films", "design": {"base": "C", "second": "Si", "second_percent": 21, "third": "H", "third_percent": 25, "fourth": null, "fourth_percent": 0, "packing": 84}, "nominal_atomic_percent": {"C": 54.0, "H": 25.0, "Si": 21.0}, "method": "One cell of this glass, which learned potentials quenched from the melt and DFT then relaxed. One cell's values scatter about the glass's. Springs hindered gas molecules from forming while it was hot, and where there is Si they also hinder any O from bonding to C or H. The density is an input. So fast a quench leaves far more dangling bonds than a real film has, and the composition may really crystallise or unmix. VASP then calculated the cells in r²SCAN+rVV10 at one k-point, without spin. A cell counts as relaxed if no force is over 0.15 eV/Å. A learned potential proposes how the ions follow a strain or a field, and directions in which it slides are pinned. That can leave one cell's modulus a fifth too high. The moduli are Voigt's averages, an upper bound. Neighbours are counted within 0.4 Å of the sum of their covalent radii but not across four-membered rings, and their means are over the atoms other than hydrogen. The mean bond length averages each kind of bond's median, and leaves out bonds to hydrogen. The formation energy is from the elements' crystals and molecules, whose runs had their own cutoff and k-meshes, with no correction. The electrons' responses are plain r²SCAN's. The spectrum is of independent electrons on a finer mesh, with the empty bands raised by HSE06's shift. The index is at 633 nm, from ε∞ in a finite field, with that spectrum's dispersion. A defect's absorption can pull a cell's index below √ε∞.", "check_against_measurements": {"summary": "Against measurements on deposited films, at their measured densities, this method's mean error, and its root-mean-square error in a change, were: Young's modulus 15% high and 31% (9 cases, and 4 with no value); index 31% high and 76% (10 cases, and 7 with no value); dielectric constant κ 4% low and 23% (13 cases, and 1 with no value). Over amorphous materials of all sorts, they were 1% high and 2% for 50 bond lengths, and 1% high and 13% for 53 coordination numbers. The index did no better than predicting no change. No formation energy or thermal conductivity was compared.", "properties": {"Young's modulus": {"bar": "missed, with an error in a change of 31%, against a bar of 22% and 143% for predicting no change", "least_change_taken_as_resolved": "37%"}, "dielectric constant κ": {"bar": "missed, with an error in a change of 23%, against a bar of 15% and 40% for predicting no change", "least_change_taken_as_resolved": "27%"}, "mean bond length": {"bar": "missed, with an error in a change of 2.7% among films, against a bar of 2% and 22% for predicting no change", "least_change_taken_as_resolved": "4%"}, "mean coordination number": {"bar": "missed, with an error in a change of 13% (15% among films), against a bar of 10% and 69% for predicting no change", "least_change_taken_as_resolved": "17%"}}, "failed": {"refractive index": "an error in a change of 76%, against a bar of 3.5% and 18% for predicting no change"}}, "atoms_in_the_cell": {"C": 64, "H": 30, "Si": 25}, "density_g_per_cm3": 2.129, "youngs_modulus_gpa": 153.061, "mean_coordination": 3.753, "mean_bond_length_angstrom": 1.767, "formation_energy_ev_per_atom": 0.3, "pressure_gpa": -0.166, "bulk_modulus_gpa": 90.71, "shear_modulus_gpa": 62.793, "hse06_gap_between_levels_at_gamma_ev": 0.765, "failures": ["It gave no response to a field. Its ε∞ was very uneven or far too large, as a level in the gap can make it, and is left out."], "structure_from_the_learned_potential": {"cubic_cell_side_angstrom": 10.54, "positions_angstrom": {"C": [[2.005, 0.962, 1.446], [5.532, 10.239, 5.503], [0.298, 3.679, 2.097], [1.327, 3.527, 3.186], [0.028, 8.719, 9.459], [0.461, 3.512, 4.538], [3.217, 8.92, 10.005], [5.562, 9.818, 10.506], [8.458, 1.214, 3.6], [9.143, 5.226, 8.073], [8.749, 2.567, 1.096], [4.877, 6.265, 1.813], [9.682, 9.317, 6.39], [3.958, 4.86, 1.526], [1.176, 9.551, 2.841], [4.364, 2.939, 10.332], [9.798, 1.782, 3.083], [0.035, 10.04, 3.786], [5.743, 9.463, 8.982], [2.47, 0.925, 4.525], [5.234, 5.2, 9.175], [3.776, 7.649, 0.095], [5.026, 9.066, 5.017], [10.235, 2.194, 4.48], [10.387, 10.054, 9.08], [10.344, 0.132, 6.667], [7.309, 1.388, 2.731], [4.332, 8.966, 3.651], [6.047, 4.825, 4.843], [5.352, 1.072, 4.999], [7.594, 1.784, 1.418], [4.093, 4.277, 9.628], [5.432, 2.059, 9.602], [0.726, 3.234, 7.798], [7.734, 1.098, 7.982], [3.311, 8.643, 8.482], [5.595, 8.888, 1.257], [10.254, 5.25, 8.89], [8.756, 8.664, 7.091], [1.125, 10.277, 1.443], [8.95, 4.047, 7.362], [4.308, 2.151, 2.236], [4.884, 9.814, 2.451], [8.749, 1.916, 4.973], [1.909, 8.702, 5.602], [3.199, 6.087, 4.231], [3.07, 6.479, 10.119], [0.348, 4.867, 1.263], [3.236, 5.078, 0.129], [9.808, 2.738, 2.013], [4.056, 10.224, 10.336], [9.876, 3.018, 7.318], [4.834, 8.487, 8.242], [8.157, 0.735, 9.393], [3.259, 0.871, 7.359], [9.543, 0.288, 2.994], [3.295, 3.555, 5.54], [4.05, 6.45, 6.689], [0.709, 4.281, 8.886], [1.199, 5.791, 6.385], [4.816, 7.563, 0.959], [0.683, 0.022, 7.949], [9.332, 0.207, 9.87], [4.687, 3.359, 1.292]], "H": [[5.875, 6.029, 2.179], [0.183, 6.019, 6.068], [9.926, 5.113, 0.829], [6.036, 10.17, 6.465], [10.313, 6.063, 9.612], [8.329, 9.032, 8.01], [6.072, 4.162, 3.975], [5.827, 4.766, 8.364], [0.749, 5.738, 1.78], [0.988, 8.492, 2.64], [6.521, 5.771, 4.577], [5.764, 3.529, 1.379], [6.617, 8.646, 1.564], [7.985, 3.903, 6.882], [10.286, 4.339, 4.434], [8.443, 7.674, 6.779], [2.047, 6.737, 9.837], [10.182, 7.317, 4.425], [7.241, 0.226, 7.535], [5.906, 5.442, 10.001], [2.604, 7.54, 2.207], [1.222, 5.956, 7.457], [6.634, 4.362, 5.633], [6.131, 1.716, 5.417], [6.766, 9.347, 8.652], [3.476, 4.093, 8.73], [8.178, 2.849, 4.908], [0.496, 8.084, 8.698], [8.815, 3.001, 0.105], [8.39, 6.005, 8.113]], "Si": [[2.396, 2.117, 10.483], [0.68, 0.739, 5.04], [9.068, 1.468, 6.76], [5.185, 7.885, 6.462], [1.567, 4.224, 10.505], [5.557, 1.04, 3.142], [3.777, 0.449, 1.416], [3.811, 7.249, 3.012], [4.219, 6.697, 8.531], [2.492, 6.9, 5.738], [6.672, 0.995, 10.522], [4.311, 5.079, 5.456], [2.872, 4.608, 3.27], [4.544, 0.548, 8.737], [2.621, 9.646, 4.111], [6.295, 2.43, 7.977], [9.751, 10.194, 1.165], [0.04, 8.629, 4.983], [9.853, 7.889, 0.521], [2.295, 9.661, 7.312], [1.436, 8.919, 0.238], [1.715, 1.602, 8.296], [2.453, 1.949, 2.951], [3.674, 1.72, 5.705], [1.529, 3.976, 6.07]]}}, "structure_relaxed_by_dft": {"cubic_cell_side_angstrom": 10.54, "positions_angstrom": {"C": [[1.989, 0.946, 1.459], [5.535, 10.219, 5.507], [0.271, 3.713, 2.122], [1.295, 3.556, 3.198], [10.473, 8.705, 9.448], [0.436, 3.513, 4.528], [3.213, 8.921, 9.972], [5.553, 9.803, 10.499], [8.452, 1.168, 3.615], [9.151, 5.218, 8.118], [8.738, 2.569, 1.104], [4.874, 6.245, 1.798], [9.702, 9.296, 6.408], [3.984, 4.859, 1.527], [1.167, 9.522, 2.824], [4.364, 2.948, 10.33], [9.817, 1.768, 3.075], [0.046, 10.019, 3.791], [5.737, 9.491, 8.956], [2.469, 0.913, 4.5], [5.265, 5.2, 9.22], [3.735, 7.664, 0.107], [5.064, 9.037, 4.982], [10.23, 2.188, 4.485], [10.414, 10.07, 9.113], [10.357, 0.112, 6.688], [7.316, 1.343, 2.732], [4.339, 8.953, 3.632], [6.13, 4.903, 4.87], [5.373, 1.044, 4.996], [7.587, 1.754, 1.422], [4.102, 4.282, 9.641], [5.432, 2.064, 9.599], [0.777, 3.231, 7.762], [7.724, 1.132, 7.999], [3.296, 8.613, 8.451], [5.584, 8.886, 1.244], [10.29, 5.253, 8.894], [8.724, 8.684, 7.083], [1.105, 10.253, 1.445], [8.959, 4.019, 7.417], [4.31, 2.145, 2.209], [4.886, 9.811, 2.44], [8.748, 1.911, 4.968], [1.936, 8.703, 5.59], [3.249, 6.087, 4.248], [3.053, 6.473, 10.111], [0.331, 4.856, 1.251], [3.233, 5.078, 0.14], [9.788, 2.741, 2.023], [4.042, 10.209, 10.334], [9.891, 3.008, 7.328], [4.92, 8.432, 8.256], [8.146, 0.727, 9.398], [3.264, 0.886, 7.326], [9.556, 0.293, 3.003], [3.317, 3.574, 5.366], [4.041, 6.421, 6.725], [0.769, 4.294, 8.854], [1.195, 5.781, 6.365], [4.797, 7.559, 0.941], [0.693, 0.029, 7.971], [9.338, 0.24, 9.889], [4.706, 3.375, 1.285]], "H": [[5.888, 6.025, 2.144], [0.175, 5.983, 6.034], [9.915, 5.111, 0.799], [6.027, 10.142, 6.476], [10.349, 6.039, 9.646], [8.276, 9.08, 7.985], [6.187, 4.243, 3.995], [5.863, 4.777, 8.4], [0.774, 5.744, 1.715], [0.978, 8.459, 2.621], [6.578, 5.867, 4.6], [5.789, 3.542, 1.362], [6.611, 8.641, 1.551], [7.957, 3.835, 7.017], [10.256, 4.349, 4.453], [8.395, 7.694, 6.773], [2.021, 6.705, 9.828], [10.241, 7.288, 4.426], [7.136, 0.325, 7.54], [5.935, 5.427, 10.056], [2.563, 7.46, 2.213], [1.215, 5.931, 7.445], [6.728, 4.456, 5.668], [6.14, 1.702, 5.429], [6.775, 9.416, 8.661], [3.499, 4.114, 8.724], [8.189, 2.854, 4.9], [0.44, 8.073, 8.703], [8.77, 3.059, 0.132], [8.379, 5.976, 8.199]], "Si": [[2.409, 2.107, 10.491], [0.688, 0.735, 5.043], [9.069, 1.46, 6.771], [4.942, 7.963, 6.479], [1.57, 4.214, 10.493], [5.553, 1.036, 3.133], [3.759, 0.443, 1.409], [3.805, 7.235, 2.996], [4.227, 6.692, 8.586], [2.478, 6.884, 5.723], [6.65, 0.98, 10.524], [4.362, 5.109, 5.436], [2.886, 4.563, 3.326], [4.524, 0.539, 8.726], [2.618, 9.632, 4.077], [6.282, 2.492, 7.98], [9.728, 10.208, 1.18], [0.063, 8.614, 4.996], [9.782, 7.914, 0.515], [2.308, 9.656, 7.303], [1.418, 8.931, 0.184], [1.727, 1.607, 8.28], [2.427, 1.965, 2.939], [3.672, 1.725, 5.66], [1.547, 3.973, 6.031]]}}, "run_times": ["melt and quenches on learned NEPs in LAMMPS, and an anneal on PET-MAD-S 1.6, 6 runs (119 to 121 atoms): 3,969 to 8,143 s each on 4 vCPUs (AMD EPYC, Intel Xeon).", "r²SCAN+rVV10 relaxation in VASP, 4 runs (119 to 120 atoms): 589 to 1,353 s each on 16 vCPUs (AMD EPYC).", "r²SCAN response to a field in VASP, with no result: 86 s on 16 vCPUs (AMD EPYC).", "r²SCAN+rVV10 elastic constants in VASP, 4 runs (119 to 120 atoms): 676 to 1,353 s each on 16 vCPUs (AMD EPYC, Intel Xeon).", "HSE06 levels in VASP, 2 runs (119 to 120 atoms): 63 to 155 s each on 16 vCPUs (AMD EPYC, Intel Xeon).", "r²SCAN optical spectrum in VASP, 2 runs (119 to 120 atoms): 395 to 513 s each on 16 vCPUs (AMD EPYC).", "r²SCAN response to a field in VASP (119 atoms): 2,226 s on 16 vCPUs (AMD EPYC).", "r²SCAN response to a field in VASP (again, by damped steps, as the Born charges had missed their sum rule) (119 atoms): 6,524 s on 16 vCPUs (AMD EPYC).", "r²SCAN+rVV10 force constants in VASP (119 atoms): 693 s on 16 vCPUs (AMD EPYC)."]}